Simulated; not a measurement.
{"formula": "Ti2GeSi3", "space_group": "Pmmn", "property": "Raman spectrum", "method": {"name": "harmonic modes at Γ, from force constants by perturbation theory in r²SCAN", "program": "The DFT code, with our own scripts for the modes and their symmetries", "known_error": "In our tests on 8 metals, half of 23 measured Raman lines were met within 2.1%, but three were 13 to 15% off."}, "notes": ["Only a few kinds of bond are examined in naming a mode's motion, so it may also stretch others.", "The lines' areas aren't calculated.", "The k-points can move a metal's low modes far: in our tests a denser mesh raised one by half in one metal, and made a large imaginary one real in another."], "caution": "Some of these results are doubtful; see the notes after them.", "values": {"lines_allowed_by_symmetry": 18, "strongest_line_cm-1": null, "strongest_line_percent_of_area": null, "strongest_line_efficiency_1e-9_per_cm_per_sr": null, "total_efficiency_1e-9_per_cm_per_sr": null, "lines": [{"frequency_cm-1": 103, "symmetry": "B2g", "kinetic_energy_and_motion": "Ge 59%, Ti 33%"}, {"frequency_cm-1": 106, "symmetry": "B3g", "kinetic_energy_and_motion": "Ge 51%, Ti 35%"}, {"frequency_cm-1": 128, "symmetry": "Ag", "kinetic_energy_and_motion": "Ge 74%, Si 18%"}, {"frequency_cm-1": 161, "symmetry": "B2g", "kinetic_energy_and_motion": "Ti 48%, Si 38%"}, {"frequency_cm-1": 202, "symmetry": "B3g", "kinetic_energy_and_motion": "Ti 76%"}, {"frequency_cm-1": 264, "symmetry": "Ag", "kinetic_energy_and_motion": "Ti 54%, Si 24%, Ge 21%"}, {"frequency_cm-1": 280, "symmetry": "Ag", "kinetic_energy_and_motion": "Si 99%"}, {"frequency_cm-1": 287, "symmetry": "Ag", "kinetic_energy_and_motion": "Si 97%"}, {"frequency_cm-1": 292, "symmetry": "Ag", "kinetic_energy_and_motion": "Ti 76%, Si 20%"}, {"frequency_cm-1": 297, "symmetry": "B2g", "kinetic_energy_and_motion": "Ti 68%, Ge 25%"}, {"frequency_cm-1": 305, "symmetry": "Ag", "kinetic_energy_and_motion": "Ti 58%, Si 41%"}, {"frequency_cm-1": 311, "symmetry": "B3g", "kinetic_energy_and_motion": "Ti 62%, Ge 30%"}, {"frequency_cm-1": 330, "symmetry": "B2g", "kinetic_energy_and_motion": "Si 97%; stretches Si–Si"}, {"frequency_cm-1": 337, "symmetry": "B2g", "kinetic_energy_and_motion": "Si 95%; stretches Si–Si"}, {"frequency_cm-1": 339, "symmetry": "B3g", "kinetic_energy_and_motion": "Si 98%; stretches Si–Si"}, {"frequency_cm-1": 339, "symmetry": "B3g", "kinetic_energy_and_motion": "Si 94%; stretches Si–Si"}, {"frequency_cm-1": 363, "symmetry": "B2g", "kinetic_energy_and_motion": "Si 54%, Ti 45%"}, {"frequency_cm-1": 408, "symmetry": "B3g", "kinetic_energy_and_motion": "Si 72%, Ti 22%; stretches Ge–Si"}], "optical_modes_by_where_symmetry_allows_them": {"Raman": "6Ag + 6B2g + 6B3g", "infrared": "5B1u + 5B2u + 5B3u"}}, "structure": {"origin_choice": 2, "cell": {"a": 3.553, "b": 3.582, "c": 13.816}, "sites": [["Ti", "2a", 0.25, 0.25, 0.1443], ["Ti", "2b", 0.25, 0.75, 0.3567], ["Ge", "2a", 0.25, 0.25, 0.8074], ["Si", "2a", 0.25, 0.25, 0.4999], ["Si", "2b", 0.25, 0.75, 0], ["Si", "2b", 0.25, 0.75, 0.6856]], "relaxed_in": "r²SCAN", "starting_structure": "an ordered model of a disordered alloy, made by putting other elements into a structure from the Materials Project or the Crystallography Open Database and relaxing it with the learned potential PET-OMat"}, "ground_state": {"method": "r²SCAN", "program": "dft", "energy_above_hull_meV_per_atom": 38, "magnetic_order": "none"}, "notes_on_the_results": {"notes": ["In r²SCAN the crystal has no gap, so any laser would be in resonance.", "A separate calculation of its harmonic spectrum, by frozen waves, found no imaginary mode at its own wavevectors."]}, "run_times": {"this_property": ["r²SCAN DFPT Γ-point phonons with their ground state (12 atoms, 504 k-points): 13 min on 16 vCPUs (AMD EPYC)."]}}